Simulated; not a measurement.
{"formula": "SnP2Se3S3", "space_group": "R3", "property": "band gap under pressure", "method": {"name": "r²SCAN+rVV10, from cells of slightly less and more volume with the shape and atoms relaxed, at 0 K", "program": "dft", "known_error": "In our tests of r²SCAN on nine mostly stiff crystals without moments, the gap's dE/d ln V was on average 1.0 eV from the measured one and its dE/dP 7 meV per GPa, though a soft crystal's error per GPa can be many times that."}, "notes": ["Its molecules, chains or layers are only weakly bound to one another, so the modulus, and any slope per GPa, is rough.", "The slopes leave out spin–orbit coupling, which can change them."], "caution": "Some of these results are doubtful; see the notes after them.", "values": {"gap_slope_with_pressure_meV_per_GPa": 33.1, "gap_slope_with_log_volume_eV": -0.66, "least_direct_gap_slope_with_log_volume_eV": 0.14, "hydrostatic_bulk_modulus_GPa": 20.0}, "structure": {"cell": {"a": 6.201, "c": 19.851}, "sites": [["Sn", "3a", 0, 0, 0], ["P", "3a", 0, 0, 0.2784], ["P", "3a", 0, 0, 0.3908], ["Se", "9b", 0.002, 0.3275, 0.7542], ["S", "9b", 0.0284, 0.6873, 0.917]], "relaxed_in": "r²SCAN+rVV10", "starting_structure": "a calculated one, made by putting other elements into a structure from the Materials Project or the Crystallography Open Database and relaxing it with the learned potential PET-OMat"}, "ground_state": {"method": "r²SCAN+rVV10", "program": "dft", "energy_above_hull_meV_per_atom": 8, "band_gap_eV": 1.02, "band_gap_with_spin_orbit_eV": 1.02, "magnetic_order": "none"}, "notes_on_the_results": {"notes": ["With 2% less and more volume (steps of 0.02 in ln V), and the shape and atoms relaxed, the pressure changes by +0.44 and −0.37 GPa, which is a bulk modulus of 20.0 GPa. Each 1% of volume changes a by 0.18% and c by 0.63%.", "The r²SCAN+rVV10 gap changes by +15 meV when squeezed and by −11 meV when stretched, so dE/d ln V is −0.66 eV and dE/dP is 33.1 meV per GPa.", "The least direct gap changes by −2 meV when squeezed and by +4 meV when stretched, so its dE/d ln V is 0.14 eV and its dE/dP is −6.7 meV per GPa.", "A slope of under 1 eV in the volume is within the method's error, so even its sign is unsure.", "The remaining notes are on the crystal's structure and ground state.", "At its size, the gap in r²SCAN+rVV10 is typically 20 to 40% too narrow, by our tests, and can be under half the real one."]}, "run_times": {"this_property": ["r²SCAN+rVV10 relaxation in a fixed cell, 5 runs (9 atoms, 196 k-points): from 8 s (1 step) to 26 s (7 steps) on 16 vCPUs (AMD EPYC), summing to 83 s.", "r²SCAN+rVV10 single point with band energies, 3 runs (9 atoms, 50 k-points, bands at 40 k-points): 16 to 18 s each on 4 vCPUs (AMD EPYC), summing to 52 s.", "Together these used 26 vCPU-minutes."]}}